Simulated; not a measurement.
{"formula": "Bi2Sb2S3", "space_group": "R-3m", "property": "shifts of the vibrations at Γ with pressure", "method": {"name": "harmonic modes at Γ, from force constants by displacements in r²SCAN+rVV10, in cells with 2% less and more volume, with the shape and atoms relaxed", "program": "The DFT code, with our own scripts for the modes and their slopes", "known_error": "In our only test on a metal, Sb, the slope was nearly twice the measured one, while in 14 insulators without moments, half of 62 measured slopes, all under 10 cm⁻¹ per GPa, were met within 0.4."}, "notes": ["A Grüneisen parameter is −d ln ν/d ln V, and a slope is that times the frequency over the bulk modulus, both at zero pressure and 0 K.", "Under 50 cm⁻¹ neither a Grüneisen parameter nor a slope counts as a value, since a small error in the forces can change them much.", "In our tests, two codes' Grüneisen parameters differed by up to 0.15 for lines above 170 cm⁻¹, and mostly by up to 0.4 for those from 90 to 150, and none under 90 was compared. For a line near 90 cm⁻¹ that pressure softens fast, they were −5.9 and −4.4.", "In our tests on 20 non-magnetic metals in r²SCAN, 1.5 times the k-points along each axis changed the highest line's Grüneisen parameter by 3% or less in 18, and by 10 and 14% in the other two.", "The k-points can move a metal's low modes far: in our tests a denser mesh raised one by half in one metal, and made a large imaginary one real in another.", "The vibrations are calculated without spin–orbit coupling, which can shift them with such heavy atoms.", "The remaining notes are on the crystal's structure and ground state.", "The ground state's two gaps alone don't show whether spin–orbit coupling has inverted the bands."], "caution": "Some of these results are doubtful; see the notes after them.", "values": {"highest_mode_slope_cm-1_per_GPa": 1.4, "highest_mode_gruneisen_parameter": 0.16, "least_gruneisen_parameter_of_modes_from_50_cm-1": -0.33, "modes": [{"frequency_cm-1": 27, "symmetry": "Eu", "allowed_in": "infrared", "gruneisen_parameter": null, "slope_cm-1_per_GPa": null, "kinetic_energy_and_motion": "Sb 67%, Bi 32%"}, {"frequency_cm-1": 36, "symmetry": "A2u", "allowed_in": "infrared", "gruneisen_parameter": null, "slope_cm-1_per_GPa": null, "kinetic_energy_and_motion": "Sb 68%, Bi 26%"}, {"frequency_cm-1": 41, "symmetry": "Eg", "allowed_in": "Raman", "gruneisen_parameter": null, "slope_cm-1_per_GPa": null, "kinetic_energy_and_motion": "Bi 94%"}, {"frequency_cm-1": 78, "symmetry": "A1g", "allowed_in": "Raman", "gruneisen_parameter": 0.8, "slope_cm-1_per_GPa": 2.1, "kinetic_energy_and_motion": "Bi 87%"}, {"frequency_cm-1": 115, "symmetry": "Eu", "allowed_in": "infrared", "gruneisen_parameter": 2.7, "slope_cm-1_per_GPa": 11.0, "kinetic_energy_and_motion": "S 87%; stretches Bi–S"}, {"frequency_cm-1": 168, "symmetry": "Eg", "allowed_in": "Raman", "gruneisen_parameter": 0.3, "slope_cm-1_per_GPa": 1.8, "kinetic_energy_and_motion": "Sb 100%; stretches Sb–Sb"}, {"frequency_cm-1": 200, "symmetry": "Eg", "allowed_in": "Raman", "gruneisen_parameter": 0.63, "slope_cm-1_per_GPa": 4.4, "kinetic_energy_and_motion": "S 94%; stretches Bi–S"}, {"frequency_cm-1": 201, "symmetry": "A1g", "allowed_in": "Raman", "gruneisen_parameter": -0.01, "slope_cm-1_per_GPa": 0.0, "kinetic_energy_and_motion": "Sb 100%; stretches Sb–Sb"}, {"frequency_cm-1": 218, "symmetry": "A2u", "allowed_in": "infrared", "gruneisen_parameter": -0.33, "slope_cm-1_per_GPa": -2.5, "kinetic_energy_and_motion": "S 82%, Bi 18%; stretches Bi–S"}, {"frequency_cm-1": 220, "symmetry": "Eu", "allowed_in": "infrared", "gruneisen_parameter": 0.48, "slope_cm-1_per_GPa": 3.7, "kinetic_energy_and_motion": "S 99%; stretches Bi–S"}, {"frequency_cm-1": 247, "symmetry": "A2u", "allowed_in": "infrared", "gruneisen_parameter": 0.32, "slope_cm-1_per_GPa": 2.8, "kinetic_energy_and_motion": "S 99%; stretches Bi–S"}, {"frequency_cm-1": 250, "symmetry": "A1g", "allowed_in": "Raman", "gruneisen_parameter": 0.16, "slope_cm-1_per_GPa": 1.4, "kinetic_energy_and_motion": "S 87%"}], "bulk_modulus_GPa": 29, "percent_change_of_axes_for_1_percent_of_volume": {"a": 0.05, "c": 0.91}}, "structure": {"cell": {"a": 4.106, "c": 39.88}, "sites": [["Bi", "6c", 0, 0, 0.2882], ["Sb", "6c", 0, 0, 0.1467], ["S", "3a", 0, 0, 0], ["S", "6c", 0, 0, 0.4135]], "relaxed_in": "r²SCAN+rVV10", "starting_structure": "a calculated one, made by putting other elements into a structure from the Materials Project or the Crystallography Open Database and relaxing it with the learned potential PET-OMat"}, "ground_state": {"method": "r²SCAN+rVV10", "program": "dft", "energy_above_hull_meV_per_atom": 36, "magnetic_order": "none"}, "notes_on_the_results": {"notes": ["If it's really a metal, free electrons largely hide the infrared lines.", "A separate calculation of its harmonic spectrum, by frozen waves, found no imaginary mode at its own wavevectors.", "The remaining notes are on the crystal's structure and ground state.", "The crystal's relaxation moved far from the starting structure.", "The ground state's bands, in r²SCAN+rVV10, touch or overlap only slightly, and that functional can close a real gap."]}, "run_times": {"this_property": ["r²SCAN+rVV10 relaxation in a fixed cell, 7 runs (7 atoms, 256 k-points): from 4 s (2 steps) to 12 s (5 steps) on 16 vCPUs (AMD EPYC), summing to 50 s.", "r²SCAN+rVV10 finite-difference Γ-point phonons with their ground state, 3 runs (7 atoms, 432 k-points): 2.1 to 2.7 min each on 16 vCPUs (AMD EPYC), summing to 7.4 min.", "Together these used 2.2 vCPU-hours."]}}